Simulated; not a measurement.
{"what": "The least recoil energy that knocks Zn off a surface, as in sputtering and in the ion step of plasma atomic layer etching", "surface": "bare wurtzite ZnO(10-10)", "kick": "It's given to the Zn atom, along the outward normal.", "series": "Other records change the material, its ending, the modifier, its coverage, the kicked atoms or the angle.", "method": "Born–Oppenheimer molecular dynamics in plane-wave PAW DFT, with r²SCAN in VASP, a cutoff of 400 eV and no dipole correction. It has Γ alone, Gaussian smearing of 0.08 eV, whose free energy it follows, and the PAW files O and Zn.", "search": "The kicked atoms are given one common velocity, and the rest start still, at 0 K. Velocity Verlet moves them on VASP's forces, with no thermostat and a time step that keeps each move under about 0.1 Å. As bonds stretch, the electrons are solved again from spin-polarised starts, and a lower state is taken. A trial near the threshold then goes back to about where that state became the lower. The energy that it still gains is added to the outward motion of the kicked atoms and their ligands. A trial ends once the leading atom has turned back, or has come clear, with whatever it carries, by 2.5 Å more than the covalent radii's sum and at least 4 Å, or by 0.8 Å less once it's over the whole slab and pulled by under 0.2 eV/Å. One that does neither in 1.6 ps or 700 steps, or that nears the slab's next image, counts as not leaving. One that is clear counts as leaving if it has energy to spare. That is its kinetic energy along the normal, less the binding that remains and the numerical drift of the total energy, of which a hot molecule, or one with atoms that weren't kicked, is charged only its rise's share. The binding comes from the slab and the fragment calculated apart, each neutral and as it stands. Kicks are tried until one that takes it off and one that doesn't lie within 6%. That assumes that a stronger kick never does less, which can fail where the atom runs into others or can take them with it. Where that seemed likely, a weaker kick was tried too.", "limits": "This is one site and one direction, and counts only the first flight. What leaves is taken to be neutral, and the electrons stay in their lowest state that was found. Their total spin is free to change, which a real flight may be too quick for, and would then cost more. There are no vibrations, which would spread the threshold, and no spin–orbit coupling, which would lower it for a heavy open-shell atom. It isn't the ion energy at which sputtering begins, since an ion passes on only part of its energy, and that has to be turned outwards.", "check_against_measurements": "Three thresholds in r²SCAN were checked against electron-beam damage. A threshold's largest part is the energy to free an atom, which was checked by 24 elements' cohesive energies, without zero-point or spin–orbit terms. In r²SCAN those are a mean of 0.36 eV (6%) off, and the differences between elements 0.51 eV (25%), of which 94% have the right sign. The three thresholds meet the marks that were set beforehand, and those differences miss theirs, of 20%. Neither check has a surface of this sort, so it's unchecked.", "slab": "Zn₆₄O₆₄, over 134 Å². The slab was cut from the bulk crystal, with 4 bilayers, of which the lowest 2 are held. Its back is bare and relaxed. Its lattice is r²SCAN+rVV10's, from our DFT code. Its free atoms were relaxed in r²SCAN in VASP, to a largest force of 0.03 eV/Å.", "threshold_in_r²SCAN": {"eV": 9.59, "between_eV": [9.334, 9.847], "found": "as the middle of those two kicks, to within 2.7%", "the_Zn_leaves_just_above_it_as": "Zn", "ratio_to_the_frozen_removal_energy": 1.49}, "the_kicked_atoms": {"about": "In r²SCAN, before the kick. Bonds are judged by distance, up to 1.25 times the covalent radii's sum, but none is counted between a compound's cations, and only one for an H on a non-metal. Bader's charges scatter by about 0.1 e between like atoms.", "kicked_mass_Da": 65.4, "depth_of_the_Zn_under_the_highest_atom_Å": 0.34, "bonds_to_the_rest_Å": {"Zn–O": [1.85, 1.92, 1.92]}, "Bader_charges_e": {"the_kicked_Zn": 1.22, "mean_of_the_atoms_that_hold_it": {"O": -1.24}}, "the_slab's_gap_on_these_k_points_eV": 1.25}, "frozen_removal_energy": {"about": "The energy to take the kicked atoms far away with every atom frozen, theirs and the slab's, as single points on the r²SCAN structure. The slab and the free atoms are each neutral, and each the lowest that a few starting spins led to. The other methods start from r²SCAN's electronic states, and only rVV10 has long-range dispersion. Nothing relaxes, so it's more than a desorption energy.", "eV": {"r²SCAN": 6.45, "r²SCAN+rVV10": 6.67, "PBEsol": 6.28, "RPBE": 4.79, "HSE06": 6.75}, "the_methods": "agree that it costs energy", "spread_eV": 1.96, "spread_%_of_r²SCAN's": 30.3, "moments_in_r²SCAN_μB": {"free Zn": 0, "the slab that is left": 1.94}}, "trials_in_r²SCAN": [{"kick_eV": 9.334, "outcome": "the Zn turned back", "after_fs": 179, "steps_calculated": 72, "highest_rise_Å": 3.47, "gained_by_changes_of_spin_state_eV": 0.05, "drift_of_the_total_energy_%_of_the_kick": 0.9}, {"kick_eV": 9.847, "outcome": "Zn leaves", "after_fs": 185, "steps_calculated": 74, "highest_rise_Å": 4.43, "kinetic_energy_along_the_normal_eV": 0.34, "binding_that_remains_eV": 0.07, "spare_eV": 0.18, "gained_by_changes_of_spin_state_eV": 0.06, "drift_of_the_total_energy_%_of_the_kick": 0.8}, {"kick_eV": 10.44, "outcome": "Zn leaves", "after_fs": 128, "steps_calculated": 58, "highest_rise_Å": 4.21, "kinetic_energy_along_the_normal_eV": 1.55, "binding_that_remains_eV": 0.07, "spare_eV": 1.46, "gained_by_changes_of_spin_state_eV": 0.07, "drift_of_the_total_energy_%_of_the_kick": 0.2}, {"kick_eV": 11.67, "outcome": "Zn leaves", "after_fs": 103, "steps_calculated": 51, "highest_rise_Å": 4.13, "kinetic_energy_along_the_normal_eV": 3.19, "binding_that_remains_eV": 0.05, "spare_eV": 3.24, "gained_by_changes_of_spin_state_eV": 0.02, "drift_of_the_total_energy_%_of_the_kick": -0.9}], "the_slowest_flight_that_left": {"about": "In r²SCAN, after the kick of 9.847 eV. The rise, the kinetic energy and the pull are along the normal, for the centre of mass of the kicked atoms with any ligands that hung on them, less any that have broken away. Their moment is that within the PAW spheres, which hold only part of it.", "columns": ["fs", "rise_Å", "kinetic_energy_eV", "the_cell's_potential_energy_eV", "pull_back_eV_per_Å", "moment_μB"], "rows": [[9.73, 0.52, 9.2, 0.64, 2.44, 0.0], [20.5, 1.05, 7.46, 2.17, 3.9, 0.0], [32.82, 1.59, 5.25, 4.1, 4.24, 0.0], [45.03, 2.03, 3.77, 5.36, 2.63, 0.3], [62.19, 2.55, 2.58, 6.01, 2.28, 0.32], [83.18, 3.06, 1.47, 7.22, 2.03, 0.27], [110.18, 3.53, 0.76, 7.07, 0.88, 0.15], [146.18, 4.01, 0.49, 7.61, 0.54, 0.09]], "hardest_pull_eV_per_Å": 4.26, "at_a_rise_of_Å": 1.5, "as_Zn_comes_clear": {"angle_from_the_normal_deg": 56, "kinetic_energy_of_its_sideways_motion_eV": 0.76, "kinetic_energy_of_the_slab_eV": 1.34, "largest_move_of_an_atom_of_the_slab_Å": 0.56}}, "least_energy_of_a_particle_that_could_give_the_kick": {"about": "By the kinematics of one elastic head-on collision, from the r²SCAN threshold. They hold only for one direct hit from behind the atom, as by an electron that has crossed a thin foil, and aren't thresholds for a plasma's ions.", "an_ion_eV": {"He": 44.1, "Ne": 13.3, "Ar": 10.2, "Kr": 9.74, "Xe": 10.8}, "an_electron_keV": 233.0}, "tests_of_the_method": {"The frozen removal energy in r²SCAN on a shifted 2×2 mesh": {"eV": 6.58, "difference_eV": 0.13, "difference_%": 2.0}}, "structure": {"about": "In Å, with atoms counted from 0.", "cell": [[12.903, 0.0, 0.0], [0.0, 10.392, 0.0], [0.0, 0.0, 23.3]], "symbols": ["Zn", "Zn", "Zn", "Zn", "Zn", "Zn", "Zn", "Zn", "O", "O", "O", "O", "O", "O", "O", "O", "Zn", "Zn", "Zn", "Zn", "Zn", "Zn", "Zn", "Zn", "O", "O", "O", "O", "O", "O", "O", "O", "Zn", "Zn", "Zn", "Zn", "Zn", "Zn", "Zn", "Zn", "O", "O", "O", "O", "O", "O", "O", "O", "Zn", "Zn", "Zn", "Zn", "Zn", "Zn", "Zn", "Zn", "O", "O", "O", "O", "O", "O", "O", "O", "Zn", "Zn", "Zn", "Zn", "Zn", "Zn", "Zn", "Zn", "O", "O", "O", "O", "O", "O", "O", "O", "Zn", "Zn", "Zn", "Zn", "Zn", "Zn", "Zn", "Zn", "O", "O", "O", "O", "O", "O", "O", "O", "Zn", "Zn", "Zn", "Zn", "Zn", "Zn", "Zn", "Zn", "O", "O", "O", "O", "O", "O", "O", "O", "Zn", "Zn", "Zn", "Zn", "Zn", "Zn", "Zn", "Zn", "O", "O", "O", "O", "O", "O", "O", "O"], "positions": [[1.607, 5.359, 2.344], [1.607, 0.163, 2.344], [4.833, 5.359, 2.344], [4.833, 0.163, 2.344], [8.059, 5.359, 2.344], [8.059, 0.163, 2.344], [11.284, 5.359, 2.344], [11.284, 0.163, 2.344], [1.611, 1.972, 2.0], [1.611, 7.168, 2.0], [4.837, 1.972, 2.0], [4.837, 7.168, 2.0], [8.062, 1.972, 2.0], [8.062, 7.168, 2.0], [11.288, 1.972, 2.0], [11.288, 7.168, 2.0], [12.901, 2.578, 2.815], [12.901, 7.774, 2.815], [3.224, 2.578, 2.815], [3.224, 7.774, 2.815], [6.45, 2.578, 2.815], [6.45, 7.774, 2.815], [9.676, 2.578, 2.815], [9.676, 7.774, 2.815], [12.897, 4.541, 2.964], [12.897, 9.737, 2.964], [3.22, 4.541, 2.964], [3.22, 9.737, 2.964], [6.446, 4.541, 2.964], [6.446, 9.737, 2.964], [9.672, 4.541, 2.964], [9.672, 9.737, 2.964], [-0.001, 5.179, 4.878], [-0.001, 10.376, 4.878], [3.225, 5.179, 4.878], [3.225, 10.376, 4.878], [6.45, 5.179, 4.878], [6.45, 10.376, 4.878], [9.676, 5.179, 4.878], [9.676, 10.376, 4.878], [0.003, 1.941, 4.765], [0.003, 7.137, 4.765], [3.228, 1.941, 4.765], [3.228, 7.137, 4.765], [6.454, 1.941, 4.765], [6.454, 7.137, 4.765], [9.68, 1.941, 4.765], [9.68, 7.137, 4.765], [1.616, 2.556, 5.675], [1.616, 7.752, 5.675], [4.841, 2.556, 5.675], [4.841, 7.752, 5.675], [8.067, 2.556, 5.675], [8.067, 7.752, 5.675], [11.293, 2.556, 5.675], [11.293, 7.752, 5.675], [1.612, 4.53, 5.758], [1.612, 9.726, 5.758], [4.838, 4.53, 5.758], [4.838, 9.726, 5.758], [8.064, 4.53, 5.758], [8.064, 9.726, 5.758], [11.289, 4.53, 5.758], [11.289, 9.726, 5.758], [1.612, 5.161, 7.647], [1.612, 10.357, 7.647], [4.838, 5.161, 7.646], [4.838, 10.357, 7.647], [8.063, 5.161, 7.647], [8.063, 10.358, 7.647], [11.289, 5.161, 7.647], [11.289, 10.357, 7.647], [1.612, 1.941, 7.566], [1.612, 7.137, 7.566], [4.837, 1.94, 7.566], [4.838, 7.137, 7.566], [8.063, 1.941, 7.566], [8.063, 7.136, 7.566], [11.289, 1.941, 7.565], [11.289, 7.137, 7.566], [-0.001, 2.588, 8.458], [-0.001, 7.785, 8.458], [3.225, 2.588, 8.458], [3.225, 7.785, 8.458], [6.45, 2.588, 8.457], [6.451, 7.784, 8.458], [9.677, 2.589, 8.457], [9.676, 7.784, 8.458], [-0.001, 4.548, 8.571], [-0.001, 9.744, 8.571], [3.225, 4.547, 8.571], [3.225, 9.744, 8.571], [6.45, 4.548, 8.571], [6.451, 9.744, 8.571], [9.676, 4.548, 8.571], [9.676, 9.743, 8.571], [12.902, 5.169, 10.527], [-0.001, 10.365, 10.527], [3.225, 5.169, 10.527], [3.225, 10.365, 10.527], [6.452, 5.169, 10.527], [6.45, 10.365, 10.527], [9.676, 5.169, 10.527], [9.677, 10.365, 10.527], [-0.002, 1.943, 10.379], [12.902, 7.139, 10.379], [3.225, 1.943, 10.379], [3.224, 7.139, 10.379], [6.449, 1.943, 10.378], [6.451, 7.139, 10.379], [9.677, 1.943, 10.378], [9.675, 7.139, 10.379], [1.611, 2.751, 11.026], [1.612, 7.949, 11.026], [4.837, 2.754, 11.026], [4.838, 7.946, 11.026], [8.063, 2.749, 11.026], [8.063, 7.95, 11.025], [11.289, 2.753, 11.025], [11.289, 7.947, 11.026], [1.612, 4.568, 11.366], [1.612, 9.766, 11.366], [4.838, 4.57, 11.367], [4.838, 9.763, 11.366], [8.064, 4.566, 11.364], [8.063, 9.767, 11.367], [11.289, 4.57, 11.367], [11.29, 9.764, 11.366]], "held_atoms": [0, 1, 2, 3, 4, 5, 6, 7, 8, 9, 10, 11, 12, 13, 14, 15, 16, 17, 18, 19, 20, 21, 22, 23, 24, 25, 26, 27, 28, 29, 30, 31, 32, 33, 34, 35, 36, 37, 38, 39, 40, 41, 42, 43, 44, 45, 46, 47, 48, 49, 50, 51, 52, 53, 54, 55, 56, 57, 58, 59, 60, 61, 62, 63], "kicked_atoms": [112], "direction_of_the_kick": [0, 0, 1], "moves_of_over_0.2_Å_by_the_end_of_the_trial_at_9.847_eV": {"O 88": [0.07, -0.08, 0.25], "O 90": [-0.07, -0.09, 0.25], "Zn 96": [0.02, -0.28, 0.36], "Zn 97": [0.07, 0.04, 0.19], "Zn 98": [-0.03, -0.28, 0.36], "Zn 99": [-0.07, 0.04, 0.19], "O 104": [-0.41, -0.26, -0.1], "O 105": [0.05, -0.32, 0.12], "O 106": [0.4, -0.26, -0.1], "O 107": [-0.05, -0.32, 0.12], "Zn 112": [0.0, 1.74, 4.43], "Zn 113": [0.0, -0.23, 0.01], "Zn 115": [-0.1, -0.17, -0.08], "Zn 119": [0.09, -0.17, -0.07], "O 120": [0.0, -0.24, 0.51], "O 121": [0.0, -0.23, 0.02], "O 122": [0.1, -0.08, 0.27], "O 123": [-0.01, -0.2, -0.02], "O 126": [-0.11, -0.08, 0.27], "O 127": [0.01, -0.2, -0.02]}}, "run_times": ["r²SCAN relaxation in VASP (128 atoms): 936 s on 32 vCPUs (AMD EPYC).", "single point in VASP (r²SCAN), 7 runs (127 to 128 atoms): 194 to 2,439 s each on 32 vCPUs (AMD EPYC, Intel Xeon).", "single points of a free atom or molecule in VASP, in several spin states (r²SCAN) (1 atoms): 25 s on 16 vCPUs (AMD EPYC).", "a leg of a r²SCAN trajectory in VASP, 17 runs (128 atoms): 1,460 to 5,551 s each on 32 vCPUs (AMD EPYC, Intel Xeon).", "single points in VASP (r²SCAN, r²SCAN+rVV10, PBEsol, RPBE), 2 runs (127 to 128 atoms): 710 to 1,244 s each on 32 vCPUs (AMD EPYC).", "single points of a free atom or molecule in VASP, in several spin states (r²SCAN, r²SCAN+rVV10, PBEsol, RPBE) (1 atoms): 69 s on 16 vCPUs (AMD EPYC).", "r²SCAN single point in VASP, with Bader's charges by critic2 (128 atoms): 149 s on 32 vCPUs (AMD EPYC).", "single points in VASP (r²SCAN, HSE06), 2 runs (127 to 128 atoms): 1,143 to 3,979 s each on 32 vCPUs (AMD EPYC).", "single points of a free atom or molecule in VASP, in several spin states (r²SCAN, HSE06) (1 atoms): 53 s on 16 vCPUs (AMD EPYC)."]}